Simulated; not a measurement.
{"formula": "Cs2SrV4O12", "space_group": "P4/mmm", "property": "lattice thermal conductivity", "of": {"temperature_K": 300}, "method": {"name": "the phonons' Boltzmann equation with three-phonon, four-phonon and isotope scattering, and wave-like tunnelling between branches, on forces from r²SCAN", "program": "The DFT code, phono3py 4.13 and FourPhonon 1.3, with our own scripts for the force constants", "known_error": "In our tests near 300 K, some in PBEsol, crystals that were too anharmonic for this method or had imaginary modes came out at 0.3 to 4 times the measured value."}, "notes": ["An element's sites are numbered in the order in which the structure lists them.", "Wavevectors q are in the reciprocal axes of the conventional cell.", "The remaining notes are on the crystal's structure and ground state.", "In a chromate or an alkali metal's vanadate, the gap in r²SCAN can be too wide, as four were by 15 to 23% in our tests."], "caution": "Some of these results are doubtful; see the notes after them.", "structure": {"cell": {"a": 7.922, "c": 5.612}, "sites": [["Cs", "2e", 0, 0.5, 0.5], ["Sr", "1b", 0, 0, 0.5], ["V", "4j", 0.2773, 0.2773, 0], ["O", "4n", 0.2371, 0.5, 0], ["O", "8r", 0.1938, 0.1938, 0.2402]], "relaxed_in": "r²SCAN", "starting_structure": "a measured one from the Crystallography Open Database"}, "values": {"conductivity_W_per_m_K": null}, "ground_state": {"method": "r²SCAN", "program": "dft", "energy_above_hull_meV_per_atom": 0, "magnetic_order": "none"}, "notes_on_the_results": {"notes": ["The conductivity isn't settled, since the calculation gives its phonons a mean width of 18.1% of their frequencies, counting none as over 100%, which is too wide for the method, whose limit is 8%. That width may be the method's error, since the crystal has stiff bonds, with phonons up to 1037 cm⁻¹, and where such bonds swing, as in a molecular ion, this method can overstate four-phonon scattering. Without four-phonon scattering, whose calculated rates are unsure once they are so high, the mean width would be 4.7%. The fitted force constants give no imaginary phonon.", "The solution itself came to 0.83 W/(m K), as a mean over directions. That and the figures below may be far off, and count as no values. In our tests, crystals that were too anharmonic mostly came out at 0.4 to 0.9 times their measured conductivities, but CuI at 4 times. The force constants were fitted to the forces in 66 randomly displaced supercells, with Born charges found by perturbation theory with r²SCAN.", "By direction, the solution came to 0.78 W/(m K) in the plane of a and b, and 0.91 along c.", "The heat capacity is 1.70 MJ/(m³ K). In displacements as large as classical thermal motion's, the cubic forces are 15% of the harmonic ones. The strongest bonds set that figure, which says little of a loosely held atom. Over all the modes, most of which carry little heat, the phonons' widths are on average 18.1% of their frequencies, and would be 4.7% without four-phonon scattering. Four-phonon collisions make 44% of the scattering of those that carry the heat.", "Half of the heat is carried by phonons below 95 cm⁻¹, and nine tenths below 422, in a spectrum that reaches 1037 and whose widest gap runs from 572 to 706. Half is carried by free paths of over 1.1 nm, in modes that hold 6.2% of the heat capacity. Half is carried by phonons that are faster than 2.0 km/s, and half by those that live longer than 0.65 ps. These medians follow whichever modes still carry the heat, so more scattering can raise them.", "By frequency, in steps of 100 cm⁻¹ from zero, the shares of the heat are 51, 14, 13, 12, 2, 2, 0, 0 and 4%, with 2% above 900. By branch, counted from the lowest at each wavevector, the first 6 carry 8, 14, 9, 8, 1 and 1%, and the other 51 together 58%.", "These are the 8 modes with the largest shares of the heat on this mesh of 441 wavevectors, each with its number of equivalent wavevectors, its frequency, speed and lifetime, and their joint share: branch 3 at q = (0, 0, 1/9), ×2, 31 cm⁻¹, 4.4 km/s, 10 ps, 5.2%; branch 2 at q = (1/7, 0, 1/9), ×8, 24 cm⁻¹, 2.4 km/s, 9.2 ps, 4.2%; branch 4 at q = (1/7, 0, 0), ×4, 30 cm⁻¹, 4.7 km/s, 4.1 ps, 4.0%; branch 2 at q = (1/7, 0, 0), ×4, 15 cm⁻¹, 2.4 km/s, 8.7 ps, 2.2%; branch 4 at q = (1/7, 1/7, 0), ×4, 39 cm⁻¹, 3.8 km/s, 3.9 ps, 2.1%; branch 1 at q = (1/7, 0, 1/9), ×8, 21 cm⁻¹, 2.2 km/s, 5.0 ps, 2.0%; branch 3 at q = (1/7, 0, 1/9), ×8, 40 cm⁻¹, 3.8 km/s, 1.3 ps, 1.6%; branch 2 at q = (1/7, 1/7, 1/9), ×8, 29 cm⁻¹, 2.5 km/s, 2.9 ps, 1.3%. The modes nearest Γ also stand for the longer waves that the mesh misses, so their shares, and those of the lowest frequencies, depend on the mesh. The four-phonon rates are sampled at random, so the lifetime and share of a mode that is scattered mostly that way can be far off.", "It would be 79% higher without four-phonon scattering, the same with one isotope of each element, and the same by relaxation times, which treat every collision as resisting the flow. Tunnelling between modes gives 49% of it, or 0.41 W/(m K), which is left out of the shares of the heat above. Our own correction for the longest sound waves, which phono3py's mesh samples poorly, gives 5% of the conductivity. In grains of 100 nm, whose walls scatter every phonon, it is 0.80 W/(m K), or 96% as much. That includes 0.41 W/(m K) of tunnelling, which was calculated again with the walls' scattering added to the modes' widths. Of the heat in those grains, tunnelling aside, half is carried below 105 cm⁻¹ and nine tenths below 480, and the lowest three branches carry 28%. With tunnelling, the conductivity within such a grain is 0.77 W/(m K) along a, 0.77 along b and 0.87 along c. Tunnelling isn't calculated again for the mean values without four-phonon scattering and with one isotope of each element, but is held at 0.41 W/(m K).", "By the fitted force constants, the lowest optical mode at Γ is 27 cm⁻¹, with 80% of its kinetic energy on O (80% on O2) and 20% on V; and the lowest mode of the waves that double the cell, at X, is 20 cm⁻¹, with 86% of its kinetic energy on O (84% on O2) and 14% on V. Under 40 cm⁻¹ the fit can be off by tens of cm⁻¹, and can hide a weak instability. A mode can be low because its atoms are heavy, so these shares needn't show which atom is held most loosely.", "At 300 K its phonons are strongly damped. Heat then also shifts their frequencies, which is left out, and can change the value by a third or more. The widths and the four-phonon share may be too high, and the conductivity too low, since the crystal has stiff bonds, with phonons up to 1037 cm⁻¹, and where such bonds swing, as in a molecular ion, this method can overstate four-phonon scattering.", "In its harmonic spectrum, by frozen waves, a mode at Γ or on the zone's boundary is too soft, beside the calculation's noise, to be sure of its frequency or that it's real."]}, "run_times": {"this_property": ["Drawing of randomly displaced supercells: 2 s on 4 vCPUs (AMD EPYC).", "r²SCAN single point, 60 runs: from 8 s (95 atoms, 2 k-points) to 33 s (95 atoms, 6 k-points) on 16 vCPUs (AMD EPYC), summing to 15 min.", "r²SCAN single point, 10 runs: from 21 s to 27 s (both of those: 57 atoms, 4 k-points) on 4 vCPUs (AMD EPYC), summing to 3.9 min.", "r²SCAN DFPT permittivity and Born charges with their ground state (19 atoms, 24 k-points, further k-points of its own for the field's response): 10 s on 16 vCPUs (AMD EPYC).", "phono3py and FourPhonon, phonon Boltzmann transport with three-phonon scattering and randomly sampled four-phonon processes, after a fit of force constants to given forces (19 atoms, 441 three-phonon q-points): 3.2 min on 16 vCPUs (Intel Xeon).", "Together these used 5.2 vCPU-hours."]}}